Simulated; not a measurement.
{"formula": "Au2SnTe", "space_group": "P2_1/m", "property": "relaxed structure and formation energy", "method": {"name": "r²SCAN+rVV10", "program": "our DFT code"}, "notes": ["The values with spin–orbit coupling rest on a further run, with no atom moved. All the others leave it out. In our tests on six compounds, our DFT code and VASP differed by 0.01 eV per atom on average in the coupling's effect on the formation energy.", "The hull is built from a list of measured and predicted phases of these elements, in the same method. Most of those were relaxed by a learned potential and then loosely by DFT, which in a few left the potential's cell as it was.", "In our tests the cohesive energies of 22 transition metals missed by 0.4 eV per atom on average, and a compound carries its elements' errors in proportion.", "The states at the Fermi level are averaged over about 0.1 eV.", "The formation energy is relative to fcc Au, grey Sn and trigonal Te.", "Our list of phases has no other structure of this formula, so none was compared."], "values": {"formation_energy_eV_per_atom": -0.042, "energy_above_hull_meV_per_atom": 105, "cohesive_energy_eV_per_atom": 3.44, "band_gap_eV": 0.0, "states_at_fermi_level_per_eV_per_atom": 0.27, "unenhanced_sommerfeld_coefficient_mJ_per_K2_per_mol_of_atoms": 0.64, "density_g_per_cm3": 11.18, "volume_Å3_per_atom": 23.77, "magnetic_order": "none", "formation_energy_with_spin_orbit_eV_per_atom": -0.026, "band_gap_with_spin_orbit_eV": 0.0, "states_at_fermi_level_with_spin_orbit_per_eV_per_atom": 0.27, "dimensions_of_bonding": 3, "is_polar": false, "nearest_neighbours_Å": {"Au–Au": 2.77, "Au–Sn": 2.77, "Au–Te": 2.77}, "neighbours": {"Au": "3 Au (1 at 2.77, 1 at 3.09 and 1 at 3.59 Å), 2 Te at 2.77 and 3.00 Å and 3 Sn (1 at 2.77, 1 at 2.80 and 1 at 3.57 Å)", "Sn": "6 Au (2 at 2.77, 2 at 2.80 and 2 at 3.57 Å), 1 Te at 2.93 Å and 2 Sn at 3.57 Å [1 more Te at 3.58 Å]", "Te": "4 Au (2 at 2.77 and 2 at 3.00 Å) and 1 Sn at 2.93 Å"}, "lowest_mixture_of_other_formulas": [{"formula": "AuSnTe", "space_group": "P2_13", "share_of_atoms": 0.75, "formation_energy_eV_per_atom": -0.196, "structure_is_by_analogy": true}, {"formula": "Au", "share_of_atoms": 0.25}], "energy_above_that_mixture_meV_per_atom": 105}, "structure": {"cell": {"a": 4.668, "b": 7.002, "c": 6.074, "beta": 106.69}, "sites": [["Au", "4f", 0.2347, 0.0525, 0.2286], ["Sn", "2e", 0.5183, 0.25, 0.9494], ["Te", "2e", 0.9698, 0.25, 0.563]], "relaxed_in": "r²SCAN+rVV10", "before_relaxation": {"source": "a calculated one from the Alexandria database", "space_group": "P2_1/m", "cell": {"a": 4.704, "b": 7.149, "c": 6.172, "beta": 105.35}, "sites": [["Au", "4f", 0.2256, 0.0534, 0.2271], ["Sn", "2e", 0.5197, 0.25, 0.9478], ["Te", "2e", 0.9752, 0.25, 0.5646]]}}, "notes_on_the_results": {"notes": ["DFT reaches this structure both by itself and after a learned potential has taken the relaxation's first steps. No distortion of lower symmetry was looked for, except any that an order of spins or orbitals brings, so the crystal may be unstable against one.", "No lower state came from starting with parallel spins.", "Its electrons could fill whole bands, but these overlap the next by at least 1.26 eV."], "on_the_method": {"known_error": "On compounds with a large volume per atom in our tests, it missed measured formation enthalpies by 0.06 eV per atom and volumes by 1.7% on average. Its competing phases and elements may have used any of our builds. Put on one zero, their energies agreed within 0.13 meV per atom in nine of ten, but about one magnetic run in fifty ended in another state."}}, "run_times": {"relaxation_and_ground_state": ["The learned potential PET-MAD, first guess at the structure, which DFT may not use (8 atoms): 8 s on 4 vCPUs (AMD EPYC).", "Our DFT code, r²SCAN+rVV10 single point, 3 runs (8 atoms): from 12 s (180 k-points, light settings) to 16 s (48 k-points, spin-polarised) on 4 vCPUs, summing to 41 s.", "Our DFT code, r²SCAN+rVV10 single point, 3 runs (8 atoms): from 6 s (180 k-points, spin-polarised, light settings) to 10 s (480 k-points) on 16 vCPUs, summing to 23 s.", "Our DFT code, r²SCAN+rVV10 relaxation, 4 runs (8 atoms): from 11 s (80 k-points, 6 steps) to 23 s (480 k-points, 7 steps) on 16 vCPUs (AMD EPYC), summing to 68 s.", "Our DFT code, r²SCAN+rVV10 single point with band energies (8 atoms, 240 k-points, bands at 336 k-points): 10 s on 16 vCPUs (AMD EPYC).", "Our DFT code, r²SCAN+rVV10 single point with density of states (8 atoms, 96 k-points, 768-point k-mesh for the density of states): 10 s on 16 vCPUs (AMD EPYC).", "Our DFT code, r²SCAN+rVV10+SOC single point with density of states (8 atoms, 96 k-points, 768-point k-mesh for the density of states): 34 s on 16 vCPUs (AMD EPYC).", "Together these used 42 vCPU-minutes."]}}